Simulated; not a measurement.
{"material": "amorphous SiO₂/largely crystalline HfO₂ with an oxide layer of 50% Dy and 50% Sm", "family": "dipole layers between amorphous silica and largely crystalline hafnia", "design": {"dopant": "Dy", "codopant": "Sm", "share": 50}, "added_cations_1e14_per_cm2": {"Dy": 3.63, "Sm": 3.63}, "method": "Learned potentials made this structure. NEP89 quenched the two films, and PET-MAD relaxed them, and then, with every mass set to 25 u, melted the middle of the stack at 5000 K, held it at 3200 K for 4.5 ps, cooled it to 1400 K in 9 ps and then to 100 K, and relaxed it. r²SCAN in our DFT code at 500 eV (PAW, Γ point, dipole correction) then relaxed it for up to 12 steps, towards 0.12 eV/Å. Atoms tagged 0 stayed where the potentials put them, and those tagged 2 moved as one body. The undoped stacks' and crystalline oxides' values were calculated beforehand in our DFT code, with the same PAW files. A threshold shift is the vacuum step of a blank, which is the same stack with a layer of HfO₂, less this stack's. The learned potential is poor for open 4f shells, so it melted Y in place of Dy, and only the DFT relaxation tells the two apart. There Dy is trivalent, with its 4f electrons held in the core, so their levels are left out of the gap. The learned potential is poor for open 4f shells, so it melted Y in place of Sm, and only the DFT relaxation tells the two apart. There Sm is trivalent, with its 4f electrons held in the core, so their levels are left out of the gap.", "check_against_measurements": "This method missed its check: for six elements, differences between mean shifts were 0.32 V off, where 0.25 was allowed and predicting no change gives 0.44. That supports a large change's direction, and not its size. The other quantities are unchecked. Measured with Dy alone, in other stacks: about −0.25 V from a 1 nm cap, of which an unknown share reached the interface (Van Elshocht et al., Journal of Vacuum Science and Technology B 27, 209, 2009). No measured shift was compared for Sm.", "limits": "There is no silicon channel, gate metal or fixed charge, and the layer was put at the interface by hand. The potentials have no explicit long-range electrostatics. PET-MAD's energies favour large dipoles more than r²SCAN's do, so it probably exaggerates differences between layers. The slab's free faces can set its gap. The melt's height is fixed by an assumed volume for each oxide, which the added thickness mostly repeats.", "note": "This is one small glass. Its step scatters from glass to glass by 0.6 to 1.2 V, depending on the layer, so only the mean of many is a prediction. A state's shares are as our DFT code divides it among the atoms, and another division would give other shares.", "caution": "Some of these results are doubtful; see the notes after them.", "zero_of_the_shifts": "The blank only adds HfO₂ to HfO₂, which should shift nothing, yet its vacuum step lies 0.26 ± 0.05 V from that of the stack with no layer, for an unknown cause. So the zero of these shifts is unsure by about that much, and those from the blank were mostly more negative than the measured ones.", "threshold_shift_of_all_cells_V": {"mean": -0.524, "standard_error": 0.077, "cells": 128, "mean_from_the_stack_with_no_layer": -0.259}, "r2SCAN": {"vacuum_step_hafnia_less_silica_eV": -0.107, "slab_gap_eV": 4.031, "highest_filled_state_shares": {"O": 0.95, "Si": 0.0, "Hf": 0.04, "Sm": 0.01, "Dy": 0.0}, "lowest_empty_state_shares": {"O": 0.67, "Si": 0.21, "Hf": 0.02, "Sm": 0.08, "Dy": 0.02}, "threshold_shift_V": -1.821, "largest_force_left_eV_per_angstrom": 0.103, "dopants": {"Dy": {"effective_coordination_number": 4.88, "oxygen_bond_angstrom": 2.236, "share_of_its_oxygens_on_Si": 0.5, "share_of_its_oxygens_on_Hf": 0.56}, "Sm": {"effective_coordination_number": 5.02, "oxygen_bond_angstrom": 2.331, "share_of_its_oxygens_on_Si": 0.44, "share_of_its_oxygens_on_Hf": 0.61}}, "Si_O_Si_bridges": 41, "oxygens_on_one_Si": 14, "O_O_bonds": 0}, "structure_from_the_learned_potentials": {"cell_angstrom": [10.5, 10.5, 29.0], "elements": "O O O O Si O O Si Si Si O O Si O O O O Si Si O O O O O Si Si O Si O O O O O Si Si Si O Si Si Si Si O O O O O O Si O O O O O O O O O O Si Si Si O O Si O O Si O O O Si O O O O O Hf O O Hf O O O O Hf O O O O O O O Hf O Hf O Hf O O Hf O O Hf Hf Hf Hf O Hf Hf O O Hf O O Hf O O O O O O Hf Hf O Hf O O O O O Hf Hf Hf O O Hf O Hf O O Hf O O O Sm Dy O Dy O O Dy Sm Sm O O O O O O O Sm O O Dy", "tags": "10110100000110001001000101100101011111111000110110010101111011101001000121111222212212211111221112221112111221121212212121112112121222221221122211111111111111111111", "positions_angstrom": [[2.338, 6.713, 10.204], [8.428, 9.501, 7.266], [1.298, 2.755, 9.377], [3.703, 5.816, 12.265], [6.46, 1.243, 5.79], [0.898, 8.307, 12.322], [7.334, 5.438, 5.507], [0.918, 10.482, 6.304], [5.293, 10.36, 8.034], [8.407, 6.592, 5.965], [3.147, 2.494, 5.873], [9.352, 0.521, 16.313], [5.946, 8.869, 10.464], [2.041, 4.934, 5.843], [6.105, 4.55, 7.756], [6.341, 0.931, 7.382], [5.265, 10.149, 9.662], [0.314, 2.493, 8.116], [7.405, 8.448, 7.962], [1.509, 9.852, 10.272], [0.814, 1.424, 7.026], [8.409, 8.034, 5.134], [5.873, 8.886, 7.573], [4.61, 5.336, 9.834], [0.693, 5.272, 6.71], [6.421, 2.522, 11.016], [7.17, 3.724, 11.843], [3.574, 0.929, 5.918], [9.287, 2.164, 8.51], [5.544, 2.946, 9.678], [3.861, 0.274, 7.394], [5.409, 1.796, 11.964], [2.281, 0.068, 5.406], [0.421, 9.418, 9.139], [4.561, 10.234, 15.768], [2.473, 4.809, 12.876], [9.564, 7.269, 13.716], [0.897, 6.46, 9.495], [9.13, 1.489, 9.981], [0.691, 7.331, 13.626], [1.292, 9.883, 11.928], [7.872, 6.982, 7.457], [10.147, 10.115, 5.355], [5.003, 0.852, 5.12], [6.474, 9.243, 11.94], [0.012, 7.861, 9.524], [0.218, 3.897, 7.375], [7.746, 3.851, 13.403], [10.417, 0.121, 12.489], [9.927, 5.966, 5.94], [1.153, 6.205, 7.938], [4.766, 7.75, 10.714], [7.592, 0.254, 5.129], [4.759, 9.107, 14.579], [3.555, 4.084, 7.883], [7.616, 1.456, 10.51], [2.632, 10.36, 12.585], [1.357, 5.875, 13.384], [0.648, 3.612, 10.628], [6.264, 4.364, 6.125], [3.84, 6.409, 10.722], [9.67, 10.428, 9.671], [0.181, 5.136, 10.159], [4.898, 4.13, 8.797], [9.951, 2.532, 10.999], [6.743, 2.852, 5.675], [3.355, 4.049, 6.258], [1.789, 3.868, 11.725], [0.94, 9.397, 7.508], [4.732, 4.597, 5.569], [8.635, 9.6, 5.657], [7.287, 8.407, 9.608], [4.494, 9.503, 22.065], [8.265, 6.274, 18.151], [5.592, 0.513, 19.724], [7.549, 2.111, 17.903], [9.623, 4.444, 18.493], [7.263, 0.757, 23.825], [1.965, 9.501, 21.859], [0.723, 2.503, 23.447], [7.262, 7.759, 23.836], [5.825, 4.51, 19.158], [7.262, 4.252, 23.831], [4.819, 4.257, 23.873], [1.937, 9.306, 19.663], [4.819, 7.751, 23.876], [4.498, 2.505, 22.06], [10.429, 2.414, 18.691], [0.522, 7.847, 20.107], [3.251, 4.068, 20.186], [1.817, 8.248, 17.784], [1.35, 7.903, 15.007], [5.968, 2.504, 23.454], [9.741, 9.503, 22.068], [2.687, 2.928, 15.729], [8.391, 7.777, 20.244], [9.153, 0.917, 18.341], [4.821, 0.756, 23.876], [7.214, 6.012, 21.876], [5.966, 9.503, 23.457], [3.085, 5.991, 18.285], [2.523, 0.724, 20.084], [6.763, 9.486, 19.827], [0.718, 6.004, 23.45], [1.747, 2.605, 19.706], [9.648, 7.92, 18.563], [8.34, 4.339, 20.115], [3.38, 7.754, 22.344], [5.962, 6.004, 23.457], [2.741, 2.748, 17.967], [3.075, 3.824, 13.957], [8.627, 7.755, 22.358], [8.033, 9.476, 18.186], [7.212, 9.505, 21.872], [4.059, 4.311, 18.273], [4.497, 6.006, 22.057], [10.075, 4.257, 23.878], [0.295, 6.156, 18.12], [2.016, 7.757, 23.823], [3.095, 7.783, 20.276], [9.743, 6.007, 22.064], [1.707, 6.208, 19.781], [7.016, 6.142, 19.729], [6.079, 10.416, 16.427], [3.383, 4.255, 22.342], [1.793, 4.622, 16.214], [3.911, 6.509, 15.721], [1.969, 2.506, 21.859], [7.066, 7.605, 15.52], [2.016, 4.251, 23.816], [7.91, 9.359, 16.033], [3.385, 0.754, 22.342], [8.631, 4.256, 22.356], [10.076, 0.755, 23.876], [9.745, 2.507, 22.064], [0.721, 9.501, 23.449], [5.868, 7.73, 19.546], [8.633, 0.755, 22.354], [2.016, 0.752, 23.813], [3.257, 10.133, 16.66], [2.164, 6.576, 16.525], [1.967, 6.01, 21.863], [10.074, 7.752, 23.88], [7.218, 2.51, 21.87], [8.778, 9.054, 12.498], [9.706, 1.694, 14.317], [4.677, 3.538, 16.502], [6.588, 2.404, 19.817], [8.275, 10.096, 14.178], [8.32, 0.729, 20.211], [6.311, 2.204, 16.058], [8.681, 6.039, 15.578], [5.373, 6.915, 14.388], [0.201, 10.0, 18.562], [1.234, 1.583, 15.324], [9.561, 8.194, 16.494], [9.356, 3.809, 13.555], [7.404, 2.461, 14.252], [4.455, 1.203, 14.956], [0.725, 4.428, 19.91], [1.09, 9.848, 16.365], [7.078, 5.185, 14.122], [9.115, 4.214, 16.618], [4.677, 0.155, 12.929]]}, "structure_after_r2SCAN": {"cell_angstrom": [10.5, 10.5, 29.0], "elements": "O O O O Si O O Si Si Si O O Si O O O O Si Si O O O O O Si Si O Si O O O O O Si Si Si O Si Si Si Si O O O O O O Si O O O O O O O O O O Si Si Si O O Si O O Si O O O Si O O O O O Hf O O Hf O O O O Hf O O O O O O O Hf O Hf O Hf O O Hf O O Hf Hf Hf Hf O Hf Hf O O Hf O O Hf O O O O O O Hf Hf O Hf O O O O O Hf Hf Hf O O Hf O Hf O O Hf O O O Sm Dy O Dy O O Dy Sm Sm O O O O O O O Sm O O Dy", "tags": "10110100000110001001000101100101011111111000110110010101111011101001000121111222212212211111221112221112111221121212212121112112121222221221122211111111111111111111", "positions_angstrom": [[2.347, 6.705, 10.17], [8.428, 9.501, 7.266], [1.303, 2.738, 9.361], [3.726, 5.796, 12.214], [6.46, 1.243, 5.79], [1.009, 8.315, 12.262], [7.334, 5.438, 5.507], [0.918, 10.482, 6.304], [5.293, 10.36, 8.034], [8.407, 6.592, 5.965], [3.147, 2.494, 5.873], [9.264, 0.405, 16.223], [5.92, 8.869, 10.44], [2.041, 4.934, 5.843], [6.105, 4.55, 7.756], [6.341, 0.931, 7.382], [5.251, 10.156, 9.649], [0.314, 2.493, 8.116], [7.405, 8.448, 7.962], [1.536, 9.86, 10.214], [0.814, 1.424, 7.026], [8.409, 8.034, 5.134], [5.873, 8.886, 7.573], [4.633, 5.334, 9.82], [0.693, 5.272, 6.71], [6.411, 2.485, 10.948], [7.188, 3.697, 11.721], [3.574, 0.929, 5.918], [9.287, 2.164, 8.51], [5.538, 2.906, 9.611], [3.861, 0.274, 7.394], [5.385, 1.81, 11.906], [2.281, 0.068, 5.406], [0.426, 9.41, 9.128], [4.502, 10.141, 15.67], [2.514, 4.752, 12.803], [9.588, 7.179, 13.49], [0.894, 6.452, 9.497], [9.135, 1.474, 9.974], [0.707, 7.263, 13.479], [1.318, 9.908, 11.872], [7.872, 6.982, 7.457], [10.147, 10.115, 5.355], [5.003, 0.852, 5.12], [6.412, 9.243, 11.912], [0.008, 7.853, 9.528], [0.218, 3.897, 7.375], [7.667, 3.75, 13.311], [10.433, 0.12, 12.396], [9.927, 5.966, 5.94], [1.153, 6.205, 7.938], [4.753, 7.746, 10.656], [7.592, 0.254, 5.129], [4.656, 9.029, 14.466], [3.555, 4.084, 7.883], [7.61, 1.407, 10.467], [2.644, 10.445, 12.5], [1.355, 5.805, 13.211], [0.658, 3.593, 10.613], [6.264, 4.364, 6.125], [3.842, 6.406, 10.686], [9.665, 10.407, 9.648], [0.19, 5.124, 10.157], [4.898, 4.13, 8.797], [9.945, 2.531, 10.984], [6.743, 2.852, 5.675], [3.355, 4.049, 6.258], [1.861, 3.807, 11.644], [0.94, 9.397, 7.508], [4.732, 4.597, 5.569], [8.635, 9.6, 5.657], [7.288, 8.42, 9.608], [4.272, 9.271, 21.931], [8.13, 6.023, 17.998], [5.416, 0.249, 19.517], [7.403, 1.918, 17.809], [9.464, 4.225, 18.367], [7.041, 0.525, 23.691], [1.743, 9.27, 21.725], [0.501, 2.272, 23.313], [7.041, 7.528, 23.702], [5.672, 4.285, 19.09], [7.041, 4.02, 23.697], [4.598, 4.026, 23.739], [1.768, 9.098, 19.54], [4.598, 7.52, 23.742], [4.277, 2.274, 21.926], [10.268, 2.178, 18.604], [0.332, 7.622, 19.95], [3.084, 3.815, 20.064], [1.747, 8.092, 17.674], [1.315, 7.763, 14.897], [5.746, 2.272, 23.32], [9.52, 9.271, 21.934], [2.609, 2.836, 15.614], [8.204, 7.558, 20.1], [8.985, 0.705, 18.252], [4.599, 0.524, 23.742], [6.992, 5.78, 21.742], [5.745, 9.271, 23.323], [2.904, 5.758, 18.182], [2.362, 0.517, 19.952], [6.59, 9.235, 19.671], [0.496, 5.772, 23.316], [1.585, 2.387, 19.567], [9.475, 7.711, 18.42], [8.183, 4.117, 19.984], [3.158, 7.522, 22.21], [5.741, 5.773, 23.323], [2.539, 2.617, 17.798], [3.15, 3.788, 13.876], [8.405, 7.524, 22.224], [7.884, 9.26, 18.028], [6.991, 9.273, 21.738], [3.918, 4.121, 18.204], [4.275, 5.774, 21.923], [9.853, 4.026, 23.744], [0.148, 5.962, 17.942], [1.794, 7.525, 23.689], [2.896, 7.547, 20.15], [9.521, 5.776, 21.93], [1.512, 6.0, 19.654], [6.868, 5.908, 19.592], [6.05, 10.315, 16.253], [3.161, 4.023, 22.208], [1.652, 4.523, 15.979], [3.866, 6.379, 15.717], [1.748, 2.274, 21.725], [7.078, 7.5, 15.266], [1.794, 4.019, 23.682], [7.854, 9.225, 15.867], [3.163, 0.522, 22.208], [8.409, 4.024, 22.222], [9.854, 0.524, 23.742], [9.524, 2.276, 21.93], [0.5, 9.27, 23.315], [5.713, 7.479, 19.354], [8.411, 0.523, 22.22], [1.794, 0.52, 23.679], [3.216, 10.051, 16.582], [2.086, 6.439, 16.429], [1.745, 5.778, 21.729], [9.852, 7.52, 23.746], [6.996, 2.278, 21.736], [8.779, 8.992, 12.295], [9.623, 1.637, 14.304], [4.578, 3.372, 16.442], [6.386, 2.144, 19.691], [8.292, 10.037, 14.052], [8.103, 0.497, 20.086], [6.264, 2.12, 15.938], [8.724, 5.811, 15.392], [5.271, 6.783, 14.229], [0.03, 9.787, 18.48], [1.165, 1.515, 15.176], [9.495, 8.055, 16.358], [9.265, 3.834, 13.568], [7.345, 2.319, 14.077], [4.407, 1.122, 14.868], [0.554, 4.212, 19.759], [0.991, 9.737, 16.235], [6.931, 5.014, 14.05], [8.991, 3.88, 16.489], [4.678, 0.141, 12.868]]}, "notes_on_the_results": {"known_limit": "Where our DFT code holds a lanthanide's 4f shell in the core, it uses pslibrary's PAW files with an added f projector. That projector was set by agreement with VASP, so a repeat in VASP isn't wholly independent. "}, "run_times": ["melt and quench of 2 cells with the learned potential PET-MAD, 64 runs (164 atoms): 3,714 to 6,602 s each on 4 vCPUs (AMD EPYC).", "r²SCAN relaxation in our DFT code, 128 runs (164 atoms): 125 to 1,239 s each on 16 vCPUs (AMD EPYC, Intel Xeon).", "HSE06 single point in our DFT code, 4 runs (164 atoms): 522 to 854 s each on 16 vCPUs (AMD EPYC, Intel Xeon)."]}